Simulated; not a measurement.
{"formula": "Pd13Sb2", "space_group": "P-1", "property": "electric field gradients and quadrupole couplings", "method": {"name": "r²SCAN", "program": "our DFT code", "known_error": "In our tests on 74 crystals, 83 quadrupole couplings of various elements lay typically 10% from the measured ones, and within 25% four times in five, though small ones can be far off."}, "notes": ["The gradients are for atoms at rest. Vzz is the tensor's principal value of largest size. A coupling is the size of eQVzz/h, for the isotope's tabulated quadrupole moment Q (Stone, IAEA, INDC(NDS)-0833, 2021). A site's number counts its element's sites in the structure's order.", "Spin–orbit coupling is left out, which can move the gradients at and beside Sb. In our tests it moved some heavy elements' by next to nothing, and Bi's in Bi₂Se₃ by over half."], "caution": "Some of these results are doubtful; see the notes after them.", "values": {"sites": {"Pd1": {"Vzz_1e21_V_per_m2": 5.7, "asymmetry": 0.62, "isotope": "105Pd", "quadrupole_coupling_size_MHz": 91.0, "highest_NQR_line_MHz": 25.6}, "Pd2": {"Vzz_1e21_V_per_m2": 3.62, "asymmetry": 0.4, "isotope": "105Pd", "quadrupole_coupling_size_MHz": 57.8, "highest_NQR_line_MHz": 16.8}, "Pd3": {"Vzz_1e21_V_per_m2": 3.78, "asymmetry": 0.81, "isotope": "105Pd", "quadrupole_coupling_size_MHz": 60.3, "highest_NQR_line_MHz": 16.4}, "Pd4": {"Vzz_1e21_V_per_m2": 4.16, "asymmetry": 0.55, "isotope": "105Pd", "quadrupole_coupling_size_MHz": 66.4, "highest_NQR_line_MHz": 18.9}, "Pd5": {"Vzz_1e21_V_per_m2": 4.09, "asymmetry": 0.65, "isotope": "105Pd", "quadrupole_coupling_size_MHz": 65.3, "highest_NQR_line_MHz": 18.3}, "Pd6": {"Vzz_1e21_V_per_m2": 3.5, "asymmetry": 0.52, "isotope": "105Pd", "quadrupole_coupling_size_MHz": 55.8, "highest_NQR_line_MHz": 16.0}, "Pd7": {"Vzz_1e21_V_per_m2": -4.4, "asymmetry": 0.05, "isotope": "105Pd", "quadrupole_coupling_size_MHz": 70.2, "highest_NQR_line_MHz": 21.1}, "Sb": {"Vzz_1e21_V_per_m2": 2.63, "asymmetry": 0.12, "Vzz_axis": "at 86° to its shortest bond (to Pd)", "isotope": "121Sb", "quadrupole_coupling_size_MHz": 34.5, "highest_NQR_line_MHz": 10.3}}}, "structure": {"cell": {"a": 4.819, "b": 6.225, "c": 8.418, "alpha": 102.27, "beta": 105.57, "gamma": 97.68}, "sites": [["Pd", "1a", 0, 0, 0], ["Pd", "2i", 0.0018, 0.0033, 0.3324], ["Pd", "2i", 0.1986, 0.3965, 0.6003], ["Pd", "2i", 0.2012, 0.3989, 0.9336], ["Pd", "2i", 0.4026, 0.8009, 0.8666], ["Pd", "2i", 0.3993, 0.799, 0.2007], ["Pd", "2i", 0.3997, 0.8007, 0.5334], ["Sb", "2i", 0.1958, 0.4001, 0.2638]], "relaxed_in": "r²SCAN", "starting_structure": "a guess, made by putting other elements into another crystal's structure, and relaxing or resizing it with learned potentials"}, "ground_state": {"method": "r²SCAN", "program": "our DFT code", "energy_above_hull_meV_per_atom": 0, "magnetic_order": "none"}, "notes_on_the_results": {"notes": ["By Löwdin's projections, Sb's p orbital along the axis of Vzz holds 1.03 electrons, and the two across it 1.05 each on average. These counts move charge from anions to cations, so they compare only between sites with like neighbours, and to about 0.03 electron. In our tests an imbalance of under 0.2 electron followed the gradient poorly.", "The gradient at Pd1, Pd2, Pd3, Pd4, Pd5, Pd6 and Pd7 is what is left of large parts that cancel. In our repeats of gradients over 0.3 × 10²¹ V/m² that passed our other checks, our DFT code's and VASP's sizes differed by over a quarter at 3 of 36 sites of Pd and 12 of 55 of Pt.", "At Pd1, Pd2, Pd3, Pd4, Pd5, Pd6 and Pd7, a coarser mesh of k-points may change the gradient by up to a quarter, or by 0.04 × 10²¹ V/m² where it is small.", "Where the asymmetry is near 1, Vzz's sign and axis say little."]}, "run_times": {"this_property": ["Our DFT code, r²SCAN single point with electric field gradients, 2 runs (15 atoms): 58 s (420 k-points) and 74 s (882 k-points) on 16 vCPUs (AMD EPYC).", "Our DFT code, r²SCAN single point (15 atoms, 420 k-points): 50 s on 16 vCPUs (AMD EPYC).", "Together these used 49 vCPU-minutes."]}}